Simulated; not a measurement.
{"formula": "Ag4AlF7", "space_group": "C2/m", "property": "lattice thermal conductivity", "of": {"temperature_K": 300}, "method": {"name": "harmonic phonons by finite displacements in r²SCAN", "program": "Our DFT code for the forces and phonopy 4.13 for the interpolation, with our own scripts for the force constants and sums", "known_error": "In our tests of r²SCAN, 11 of 136 crystals with a measured structure had an imaginary mode, and in 7 crystals whose lowest mode was at 20i to 73i cm⁻¹, VASP's lay within 9 cm⁻¹ of it."}, "notes": ["Wavevectors q are in the reciprocal axes of the conventional cell.", "The remaining notes are on the crystal's structure and ground state.", "r²SCAN puts Cu's and Ag's filled d levels too high, so such a compound's gap is typically 1 to 2 eV too narrow, and can close."], "values": {"conductivity_W_per_m_K": null}, "structure": {"cell": {"a": 16.901, "b": 3.755, "c": 5.454, "beta": 104.97}, "sites": [["Ag", "4i", 0.3061, 0, 0.817], ["Ag", "4i", 0.4108, 0, 0.4538], ["Al", "2a", 0, 0, 0], ["F", "2b", 0, 0.5, 0], ["F", "4i", 0.0581, 0, 0.7716], ["F", "4i", 0.0933, 0, 0.2485], ["F", "4i", 0.274, 0, 0.2447]], "relaxed_in": "r²SCAN", "starting_structure": "a calculated one from the Alexandria database"}, "ground_state": {"method": "r²SCAN", "program": "our DFT code", "energy_above_hull_meV_per_atom": 47, "magnetic_order": "none"}, "notes_on_the_results": {"notes": ["No conductivity was calculated, since the Boltzmann equation needs every phonon to be real.", "There are imaginary modes at 4 of the 6 wavevectors that were calculated. The lowest calculated mode is 24i cm⁻¹ at q = (1/2, 1/2, 1/2). It has 86% of its kinetic energy on Ag and 14% on F. So the crystal would probably distort at 0 K, unless zero-point motion prevents it. Heat can make such a structure stable, which harmonic phonons can't show."]}, "run_times": {"this_property": ["Our DFT code, r²SCAN single point (12 atoms, 160 k-points): 18 s on 4 vCPUs (AMD EPYC).", "Our DFT code, r²SCAN single point, 106 runs: from 7 s (12 atoms, 160 k-points) to 33 s (24 atoms, 80 k-points) on 16 vCPUs, summing to 32 min.", "Our DFT code, r²SCAN DFPT permittivity and Born charges with their ground state (12 atoms, 128 k-points, further k-points of its own for the field's response): 35 s on 16 vCPUs (AMD EPYC).", "phonopy, phonon spectrum and thermal properties from given force constants (12 atoms): 15 s on 4 vCPUs (Intel Xeon).", "phonopy, phonon density of states from given force constants (12 atoms): 6 s on 4 vCPUs (Intel Xeon).", "Together these used 8.7 vCPU-hours."]}}